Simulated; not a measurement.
{"formula": "Ca2Fe(BO3)2", "space_group": "P-1", "property": "band gap", "method": {"name": "HSE06, without phonons or spin–orbit coupling", "program": "dft", "known_error": "In our tests on 44 magnetic insulators of 3d metals, HSE06 missed the measured gap, mostly an edge of absorption, by 0.7 eV on average, and was usually too wide."}, "notes": ["Whether the gap is direct is judged in the zone of the magnetic cell, which is twice as large as the crystal's primitive cell and folds its bands.", "Excitations within a partly filled d shell can absorb light far below this gap.", "The remaining notes are on the crystal's structure and ground state.", "r²SCAN+U can choose the wrong magnetic order, or give one to a crystal that really has none."], "caution": "The crystal's structure or ground state is in some doubt; see the notes after the results.", "structure": {"cell": {"a": 5.062, "b": 5.061, "c": 6, "alpha": 64.49, "beta": 87.95, "gamma": 59.84}, "sites": [["Ca", "2i", 0.1943, 0.5261, 0.6873], ["Fe", "1a", 0, 0, 0], ["B", "2i", 0.4538, 0.2063, 0.2438], ["O", "2i", 0.2225, 0.0125, 0.6837], ["O", "2i", 0.2691, 0.1485, 0.1378], ["O", "2i", 0.3243, 0.5022, 0.2731]], "relaxed_in": "r²SCAN+U (U = 2.5 eV on Fe)", "starting_structure": "a calculated one from the Alexandria database"}, "values": {"band_gap_eV": 3.88, "gap_type": "indirect", "least_direct_gap_eV": 3.92, "sizes_of_the_largest_moments_within_atomic_spheres_μB": {"Fe": 3.45}}, "ground_state": {"method": "r²SCAN+U", "program": "dft", "energy_above_hull_meV_per_atom": 27, "band_gap_eV": 3.24, "magnetic_order": "antiferromagnetic"}, "notes_on_the_results": {"notes": ["The remaining notes are on the crystal's structure and ground state.", "The lowest calculated mixture of competing phases rests on the fitted energy of Fe, with which that metal's compounds are usually off by 0.1 eV for each of its atoms, and seldom by over 0.3. Alloys and other metal-rich compounds of Fe are left out in r²SCAN+U, and one of them might lower the mixture."]}, "run_times": {"this_property": ["HSE06 single point with band energies (22 atoms, 24 k-points, bands at 5 k-points, spin-polarised): 55 s on 16 vCPUs (AMD EPYC)."]}}